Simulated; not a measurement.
{"formula": "CuAlCr4Te8", "space_group": "F-43m", "property": "vacancy", "of": {"defect": "Te vacancy", "site": ["Te", "16e", 0.8679, 0.8679, 0.8679], "charge": 0}, "method": {"name": "r²SCAN+rVV10 supercell, relaxed in a fixed cell", "program": "dft", "known_error": "In 25 pure metals the vacancy's energy was 0.3 eV from the measured one on average and up to 1.1 eV off, and five vacancies other than O's in compounds with a gap were 0.2 to 1.1 eV too low; no alloy or metallic compound was checked, and of magnetic compounds only two oxides, whose O vacancies were 0.3 and 0.9 eV too high."}, "notes": ["It is in an antiferromagnetic supercell of 84 atoms that repeats every 11.3 Å.", "In the compound the chemical potential of Te is at most its element's, and wherever it is lower, the vacancy costs less by as much.", "Only the neutral defect was calculated, though in a crystal with a gap a charged one may cost less.", "An element's sites are numbered in the order in which the structure lists them.", "The values leave out spin–orbit coupling.", "The remaining notes are on the crystal's structure and ground state.", "The ground state's band edges weren't searched for again with spin–orbit coupling, so its gap with that may be too wide. The ground state's two gaps alone don't show whether spin–orbit coupling has inverted the bands.", "Without a U, the gap in r²SCAN+rVV10 of a compound with moments on an open d shell can be several times too narrow.", "With spin–orbit coupling a gap in r²SCAN+rVV10 is usually too narrow, unless the bands are inverted, so it needn't be nearer the real one than the gap without.", "r²SCAN+rVV10 can choose the wrong magnetic order, or give one to a crystal that really has none."], "caution": "The crystal's structure or ground state is in some doubt; see the notes after the results.", "structure": {"cell": {"a": 11.305}, "sites": [["Cu", "4a", 0, 0, 0], ["Al", "4c", 0.25, 0.25, 0.25], ["Cr", "16e", 0.6285, 0.6285, 0.6285], ["Te", "16e", 0.384, 0.384, 0.384], ["Te", "16e", 0.8679, 0.8679, 0.8679]], "relaxed_in": "r²SCAN+rVV10", "starting_structure": "a calculated one, made by putting other elements into a structure from the Materials Project or the Crystallography Open Database and relaxing it with the learned potential PET-OMat"}, "values": {"formation_energy_with_its_atom_put_in_its_element_eV": 2.68, "the_same_with_no_atom_moved_eV": 2.99, "element_as": "trigonal Te (space group P3_121)", "change_of_net_moment_muB": 2.0}, "ground_state": {"method": "r²SCAN+rVV10", "program": "dft", "energy_above_hull_meV_per_atom": 0, "magnetic_order": "antiferromagnetic", "kind_of_order_is_decided_in_this_method": false}, "notes_on_the_results": {"notes": ["Of the sites that DFT relaxed, the cheapest is Te2.", "Relaxing moves the nearest atoms: 1 Cu by 0.58 Å outwards; 3 Cr by 0.11 Å outwards on average.", "The crystal's gap in r²SCAN+rVV10 is 0.39 eV, and the vacancy leaves 1.0 electrons in it, about 0.2 eV above the valence band, and 1.0 empty states in it, about 0.3 eV above the valence band.", "A learned potential (PET-OMat) gave DFT its first guesses, and found no other low minimum by pushing the atoms around this vacancy. From the undistorted crystal, DFT reached the same energy. Also relaxed: Te1, 0.25 eV higher (its largest move is Al's 0.71 Å).", "The remaining notes are on the crystal's structure and ground state.", "The magnetic order is undecided, since the lowest states are too close to rank with confidence.", "The gap depends on the order: in r²SCAN+rVV10 and on the same k-points, another state, with a net moment of 12.0 μB per formula unit, has no gap."]}, "run_times": {"this_property": ["The learned potential PET-OMat, relaxations of a supercell with a vacancy (83 atoms, 2 defect positions): 67 s on 16 vCPUs (AMD EPYC).", "r²SCAN+rVV10 relaxation in a fixed cell, 5 runs (6 k-points, spin-polarised): from 2.1 min (84 atoms, 4 steps) to 4.1 min (83 atoms, 7 steps) on 16 vCPUs (AMD EPYC), summing to 14 min.", "r²SCAN+rVV10 single point, 7 runs (spin-polarised): from 18 s (28 atoms, 18 k-points) to 4.7 min (83 atoms, 24 k-points) on 16 vCPUs (AMD EPYC), summing to 12 min.", "Together these used 7.4 vCPU-hours.", "Its runs, timed or not, include those on the perfect crystal, but not any shared ones behind its element's energy."]}}